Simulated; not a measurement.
{"formula": "NaH2As3O9", "space_group": "P-1", "property": "relaxed structure and formation energy", "method": {"name": "r²SCAN", "program": "dft", "known_error": "On oxides and halides in our tests, it missed measured formation enthalpies by 0.07 eV per atom and volumes by 1% on average. Its competing phases and elements may have used any of our builds. Put on one zero, their energies agreed within 0.13 meV per atom in nine of ten, but about one magnetic run in fifty ended in another state."}, "notes": ["The hull is built from a list of measured and predicted phases of these elements, in the same method. Most of those were relaxed by a learned potential and then loosely by DFT, which in a few left the potential's cell as it was.", "A label such as H1 counts that element's sites, in the structure's order.", "The formation energy is relative to bcc Na, H₂ molecules, black As (not its usual form) and O₂ molecules.", "Our list of phases has no other structure of this formula, so none was compared.", "The gap in r²SCAN is typically 20 to 30% too narrow, by our tests."], "values": {"formation_energy_eV_per_atom": -1.348, "energy_above_hull_meV_per_atom": 0, "cohesive_energy_eV_per_atom": 4.01, "band_gap_eV": 3.8, "gap_is_direct": false, "least_direct_gap_eV": 3.81, "density_g_per_cm3": 3.75, "volume_Å3_per_atom": 11.61, "magnetic_order": "none", "dimensions_of_bonding": 3, "is_polar": false, "nearest_neighbours_Å": {"H–O": 0.98, "As–O": 1.62, "Na–O": 2.32}, "neighbours": {"Na": "6 O at 2.32 to 2.60 Å [NaO₆ octahedron, uneven bonds, angles 76 to 109°]", "H1": "1 O at 0.98 Å, facing 1 O at 1.77 Å (O–H···O 163°)", "H2": "1 O at 1.02 Å, facing 1 O at 1.53 Å (O–H···O 173°)", "As1 and As2": "4 O at 1.62 to 1.73 Å [AsO₄ tetrahedron, angles 98 to 117°]", "As3": "6 O at 1.81 to 1.85 Å [AsO₆ octahedron, angles 83 to 94°]", "O1, O4, O6 and O9": "2 As at 1.73 to 1.85 Å (118 to 132° apart)", "O2": "1 As at 1.62 Å and 2 Na at 2.32 and 2.35 Å", "O3 and O5": "1 H at 0.98 to 1.02 Å, 1 As at 1.71 to 1.72 Å and 1 Na at 2.48 to 2.60 Å", "O7": "1 H at 1.53 Å (bonded to another atom), 1 As at 1.64 Å and 1 Na at 2.36 Å", "O8": "2 As at 1.82 and 1.84 Å (97° apart) and 1 Na at 2.48 Å"}, "shortest_distances_of_other_pairs_Å": {"Na–Na": 3.61}, "lowest_mixture_of_other_formulas": [{"formula": "NaHAs2O6", "space_group": "P2_1/c", "share_of_atoms": 0.667, "formation_energy_eV_per_atom": -1.431, "structure_is_by_analogy": true}, {"formula": "H5As3O10", "space_group": "P-1", "share_of_atoms": 0.24, "formation_energy_eV_per_atom": -1.16, "structure_is_from": "the Materials Project"}, {"formula": "As2O5", "space_group": "P2_12_12_1", "share_of_atoms": 0.093, "formation_energy_eV_per_atom": -1.209, "structure_is_from": "the Materials Project"}], "energy_above_that_mixture_meV_per_atom": -3}, "measured": ["Measured at an unlisted temperature: a = 7.167 Å, b = 7.575 Å, c = 7.850 Å, α = 109.89°, β = 107.27° and γ = 106.15° (Acta Crystallographica C 44, 1507, 1988; COD 2020177). The relaxed volume is 0.4% larger. In the measured cell, the relaxed fractional coordinates put every atom but H within 0.03 Å of its measured place, and every H within 0.40 Å. A measured place of H is often rough, above all where it was found with X-rays, which hardly see H and put it too near the atom that it is bonded to.", "Measured: volume 11.56 Å³/atom (diffraction)."], "structure": {"cell": {"a": 7.203, "b": 7.581, "c": 7.862, "alpha": 110.04, "beta": 107.28, "gamma": 106.3}, "sites": [["Na", "2i", 0.1826, 0.1796, 0.4578], ["H", "2i", 0.1315, 0.8073, 0.8867], ["H", "2i", 0.3748, 0.6368, 0.5765], ["As", "2i", 0.134, 0.6545, 0.333], ["As", "2i", 0.3115, 0.1624, 0.0477], ["As", "2i", 0.3462, 0.5648, 0.0235], ["O", "2i", 0.1029, 0.5567, 0.8543], ["O", "2i", 0.1053, 0.859, 0.4528], ["O", "2i", 0.1058, 0.9234, 0.8722], ["O", "2i", 0.184, 0.3145, 0.0023], ["O", "2i", 0.2219, 0.5352, 0.4688], ["O", "2i", 0.317, 0.7177, 0.2392], ["O", "2i", 0.3945, 0.1985, 0.2799], ["O", "2i", 0.4078, 0.4311, 0.8186], ["O", "2i", 0.4916, 0.8159, 0.0364]], "relaxed_in": "r²SCAN", "before_relaxation": {"source": "a measured one from the Crystallography Open Database", "space_group": "P-1", "cell": {"a": 7.167, "b": 7.575, "c": 7.85, "alpha": 109.89, "beta": 107.27, "gamma": 106.15}, "sites": [["Na", "2i", 0.1846, 0.1777, 0.4575], ["H", "2i", 0.09, 0.78, 0.83], ["H", "2i", 0.3725, 0.6381, 0.5658], ["As", "2i", 0.1335, 0.6532, 0.3326], ["As", "2i", 0.3122, 0.1631, 0.0473], ["As", "2i", 0.345, 0.564, 0.0228], ["O", "2i", 0.1028, 0.5552, 0.8526], ["O", "2i", 0.1052, 0.8567, 0.4525], ["O", "2i", 0.1078, 0.923, 0.8723], ["O", "2i", 0.1854, 0.3141, 0.0039], ["O", "2i", 0.2216, 0.5328, 0.4651], ["O", "2i", 0.3147, 0.7167, 0.236], ["O", "2i", 0.3939, 0.2009, 0.2798], ["O", "2i", 0.4086, 0.4317, 0.8198], ["O", "2i", 0.4897, 0.8165, 0.0387]]}}, "notes_on_the_results": {"notes": ["DFT reaches this structure both by itself and after a learned potential has taken the relaxation's first steps. No distortion of lower symmetry was looked for, except any that an order of spins or orbitals brings, so the crystal may be unstable against one.", "Through its 6 O, Na shares an edge with 1 Na, and corners with 7 As. Through its 4 O, As1 shares corners with 3 Na and 2 As (As–O–As 130 to 132°). Through its 4 O, As2 shares corners with 2 Na and 2 As (As–O–As 118°). Through its 6 O, As3 shares an edge with 1 As, and corners with 2 Na and 4 As (As–O–As 118 to 132°).", "The relaxed crystal is itself among the listed phases, one from the Materials Project, and the Materials Project or the COD lists a sample in its space group.", "No moments survive from a start with parallel spins.", "The band gap is indirect, from the zone-boundary point k = (0.5, −0.5, 0) to Γ. The least direct gap lies at Γ. Here k is in the reciprocal axes of the conventional cell."]}, "run_times": {"relaxation_and_ground_state": ["The learned potential PET-MAD, first guess at the structure, which DFT may not use (30 atoms): 21 s on 4 vCPUs (AMD EPYC).", "r²SCAN single point, 3 runs (30 atoms): from 12 s (36 k-points, spin-polarised) to 19 s (5×5×5 k-mesh) on 16 vCPUs (AMD EPYC), summing to 46 s.", "r²SCAN relaxation, 2 runs (30 atoms, 8 steps): 15 s (3×3×3 k-mesh) and 19 s (36 k-points) on 16 vCPUs (AMD EPYC).", "r²SCAN single point with band energies, 2 runs (30 atoms, 36 k-points): 13 s (bands at 45 k-points) and 16 s (bands at 125 k-points) on 16 vCPUs (AMD EPYC).", "Together these used 30 vCPU-minutes."]}}